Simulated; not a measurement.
{"fragment": "N2", "formula": "N2", "face": "ε-TaN(10-11)", "about": "Part of a network of reactions for the thermal atomic layer deposition of TaN on itself. The slab was cut from the crystal at rev-vdW-DF2's lattice (a = 5.210, c = 2.913 Å), and is 9.2 Å thick, with its lowest 58% of atoms held and N outermost. In rev-vdW-DF2 it had the lowest surface energy of 12 endings with the film's own formula, of 4 low-index faces that aren't polar, each in its smallest cell. In rev-vdW-DF2's tests of this slab with Cl, CO and an adatom, a finer k-mesh than the energies' moved an energy of adsorption by up to 0.02 eV (0.7%), a wider cell (where the site was the same) by 0.006 eV (0.3%), and more held layers by 0.03 eV (1.1%), where the percentages are of those energies' mean size. Vibrations are taken on a rigid slab, so by the reduced mass the stretch of a bond to one of its N, other than H's, can be a quarter or more too low. The film is taken to be this form of the crystal, though it may grow in another, or be amorphous.", "method": "Plane-wave PAW DFT. rev-vdW-DF2 made the structures and vibrations, from starts that learned potentials proposed, and r²SCAN+rVV10, optB88-vdW and RPBE are single points on those structures. optB88-vdW is close kin to rev-vdW-DF2, so their agreement shows little, and RPBE has no dispersion, so it binds large fragments too weakly. A star marks what is adsorbed. Each fragment is alone in its cell on a clean face, where a film that grows is crowded and rough. Energies are electronic, with no zero-point energy unless they say so. The slab is Ta48N48, with its lowest 56 atoms held, in a cell of 1.12 nm² by 22.5 Å, with a dipole correction. Its k-mesh is 2×2 shifted for structures and 3×3 shifted for energies, which are extrapolated from a Gaussian smearing of 0.2 eV. Each energy had a search for lower electronic states. rev-vdW-DF2's also tested for a magnet, and the other methods have spin only where it found one. Free molecules and solids were relaxed in rev-vdW-DF2 too, in cells and meshes of their own, and each method has one cutoff for them and the slab. Atoms count as bonded within 1.22 times the sum of their covalent radii plus 0.1 Å, and hollows of different stacking aren't told apart. Wavenumbers are with the slab held still, so by the reduced mass the stretch of a bond to one of its atoms is too low, by up to about half where that atom is much the lighter.", "search": "The learned potential PET-MAD relaxed 40 starts, which were made by docking it at random sites. It then tried 16 changes to the lowest. Another learned potential relaxed 48 more starts. DFT relaxed 4 of the proposed structures.", "known_errors": ["Against 9 binding energies of H, O and small molecules on Ru, Rh and Ir, derived from measurements, the mean absolute error was 0.33 eV (29% of the mean size) in rev-vdW-DF2, 0.49 (43%) in r²SCAN+rVV10, 0.33 (29%) in optB88-vdW and 0.29 (25%) in RPBE. In rev-vdW-DF2, all of them were too strong. RPBE's error is mostly that of NH₃ and two alkanes, which it binds too weakly or not at all. In rev-vdW-DF2, 7 differences between them of over 0.2 eV (0.61 on average) were 25% off, and 100% had the right sign. So rev-vdW-DF2 missed our pass mark (0.2 eV and 25%, with differences under 50% off and 85% right in sign). Trends between faces are barely tested. No measured case had a halogen, a precursor or a large ligand, or was on Mo or a compound.", "A random 75 early fragments were searched again, about three times as hard and from another seed. In rev-vdW-DF2 that found a state over 0.1 eV lower (3% of a mean formation energy) in 6 of them, by at most 0.8 eV. The larger ones among them had had about 50 to 65 starts on PET-MAD, where later ones have 112."], "adsorption_energy_eV": {"reaction": "N2(g) → N2*", "rev-vdW-DF2": -1.8, "r²SCAN+rVV10": -2.04, "optB88-vdW": -1.78, "RPBE": -0.93, "range": "1.11 eV, 68% of their mean size (0.26 eV without RPBE)", "signs": "agree"}, "formation_energy_eV": {"reaction": "2 NH3(g) → N2* + 3 H2(g)", "rev-vdW-DF2": -0.12, "r²SCAN+rVV10": -0.05, "optB88-vdW": -0.24, "RPBE": 0.68, "range": "0.92 eV, 338% of their mean size (0.19 eV without RPBE)", "signs": "differ, but only by RPBE's"}, "desorption": {"about": "Whole, by detailed balance with an ideal gas, assuming that every collision sticks with no barrier, on 15 sites a nm². It may react sooner. The adsorbate's atoms vibrate harmonically on a rigid slab, with imaginary modes and those under 50 cm⁻¹ raised to that, which understates the entropy of what is loosely bound.", "°C": [200, 300, 400], "rev-vdW-DF2_zero_point_change_on_adsorbing_eV": 0.05, "free_energy_of_adsorption_at_10_Pa_eV": {"rev-vdW-DF2": [-0.59, -0.34, -0.09], "r²SCAN+rVV10": [-0.82, -0.57, -0.32], "optB88-vdW": [-0.57, -0.32, -0.07], "RPBE": [0.28, 0.53, 0.78]}, "log10_rate_constant_per_s": {"rev-vdW-DF2": [-2.1, 1.2, 3.4], "r²SCAN+rVV10": [-4.6, -0.9, 1.7], "optB88-vdW": [-1.9, 1.3, 3.6], "RPBE": [7.2, 8.8, 10.0], "range": [11.8, 9.7, 8.3], "range_without_RPBE": [2.7, 2.2, 1.9]}}, "in_rev-vdW-DF2": {"bonded": "N to 3 Ta (×2)", "bonds_to_the_slab_Å": {"N1–Ta(s)": [2.01, 2.31, 2.72], "N2–Ta(s)": [2.12, 2.19, 2.32]}, "own_bonds_Å": {"N1–N2": 1.36}, "bader_charge_e": -1.69, "bader_charges_e": {"N1": -0.83, "N2": -0.86}, "work_function_eV": {"clean": 4.28, "with_it": 4.54}, "d_band_centre_of_the_bonded_atoms_when_clean_eV": 0.9, "largest_move_of_a_slab_atom_Å": 0.16, "wavenumbers_cm-1": "226 377 433 522 574 1011", "poses_and_their_eV_above_it_on_the_structures_mesh": [["N to 3 Ta (×2)", 0.0], ["N to 2 Ta; N to 3 Ta", 0.07], ["N to 3 Ta; N to 2 Ta", 0.18]], "structure_Å": "N1 0.00 0.00 0.57; N2 -0.46 -1.25 0.28; Ta(s) 1.28 -0.79 -1.19; Ta(s) -2.20 -0.78 -0.83; Ta(s) -0.01 1.72 -0.48; Ta(s) 0.01 -3.25 -0.50"}, "run_times": ["a search for a fragment's poses with the learned potential PET-MAD (98 atoms): 209 s on 16 vCPUs (AMD EPYC).", "relaxations with a learned potential, and not DFT (98 atoms): 5 s on one shared H100.", "rev-vdW-DF2 relaxation of a slab, 5 runs (96 to 98 atoms): 72 to 257 s each on 16 vCPUs (AMD EPYC, Intel Xeon).", "rev-vdW-DF2 single point on a slab, with a search for lower electronic states, 4 runs (96 to 98 atoms): 37 to 1,486 s each on 16 vCPUs (AMD EPYC, Intel Xeon).", "r²SCAN+rVV10 single point on a slab, with a search for lower electronic states, 2 runs (96 to 98 atoms): 267 to 355 s each on 16 vCPUs (AMD EPYC).", "optB88-vdW single point on a slab, with a search for lower electronic states, 2 runs (96 to 98 atoms): 66 to 81 s each on 16 vCPUs (AMD EPYC, Intel Xeon).", "RPBE single point on a slab, with a search for lower electronic states, 2 runs (96 to 98 atoms): 85 to 126 s each on 16 vCPUs (AMD EPYC, Intel Xeon).", "rev-vdW-DF2 force constants of an adsorbate by finite differences in the DFT code (98 atoms): 258 s on 16 vCPUs (AMD EPYC)."]}